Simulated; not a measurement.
{"formula": "Y4Al", "space_group": "I4/m", "property": "relaxed structure and formation energy", "method": {"name": "r²SCAN", "program": "dft", "known_error": "On alloys and other crystals with few anions or none in our tests, it missed measured formation enthalpies by 0.05 eV per atom and volumes by 1.5% on average. Its competing phases and elements may have used any of our builds. Put on one zero, their energies agreed within 0.13 meV per atom in nine of ten, but about one magnetic run in fifty ended in another state."}, "notes": ["A learned potential took the relaxation's first steps, and DFT finished it. No distortion of lower symmetry was looked for, except any that an order of spins or orbitals brings, so the crystal may be unstable against one.", "The hull is built from a list of measured and predicted phases of these elements, in the same method. Most of those were relaxed by a learned potential and then loosely by DFT, which in a few left the potential's cell as it was.", "In our tests the cohesive energies of 22 transition metals missed by 0.4 eV per atom on average, and a compound carries its elements' errors in proportion.", "The states at the Fermi level are averaged over about 0.1 eV.", "The formation energy is relative to hcp Y (ferromagnetic in r²SCAN, unlike the real metal; the moments lower that metal by about 40 meV per Y atom) and fcc Al.", "Our list of phases has no other structure of this formula, so none was compared.", "r²SCAN can give a metal moments that are too large, or that the real one lacks, and can choose the wrong order."], "structure": {"cell": {"a": 9.018, "c": 3.68}, "sites": [["Y", "8h", 0.233, 0.4183, 0], ["Al", "2a", 0, 0, 0]], "relaxed_in": "r²SCAN", "before_relaxation": {"source": "a calculated one from the Alexandria database", "space_group": "I4/m", "cell": {"a": 8.95, "c": 3.673}, "sites": [["Y", "8h", 0.2313, 0.4155, 0], ["Al", "2a", 0, 0, 0]]}}, "values": {"formation_energy_eV_per_atom": -0.165, "energy_above_hull_meV_per_atom": 36, "cohesive_energy_eV_per_atom": 4.18, "band_gap_eV": 0.0, "states_at_fermi_level_per_eV_per_atom": 0.76, "unenhanced_sommerfeld_coefficient_mJ_per_K2_per_mol_of_atoms": 1.78, "density_g_per_cm3": 4.25, "volume_Å3_per_atom": 29.93, "magnetic_order": "antiferromagnetic", "kind_of_order_is_decided_in_this_method": true, "net_moment_μB_per_formula_unit": 0.0, "dimensions_of_bonding": 3, "is_polar": false, "nearest_neighbours_Å": {"Y–Al": 3.12}, "neighbours": {"Y": "2 Al at 3.12 Å (72° apart) and 10 Y (4 at 3.56, 4 at 3.65 and 2 at 3.68 Å) [distorted anticuboctahedron]", "Al": "8 Y at 3.12 Å [cube]"}, "shortest_distances_of_other_pairs_Å": {"Al–Al": 3.68}, "lowest_mixture_of_other_formulas": [{"formula": "Y2Al", "space_group": "Pnma", "share_of_atoms": 0.6, "formation_energy_eV_per_atom": -0.336, "structure_is_from": "the Materials Project"}, {"formula": "Y", "share_of_atoms": 0.4}], "energy_above_that_mixture_meV_per_atom": 36}, "notes_on_the_results": {"notes": ["The relaxed crystal is itself among the listed phases, one from Alexandria."]}, "run_times": {"relaxation_and_ground_state": ["The learned potential PET-MAD, first guess at the structure, which DFT may not use (5 atoms): 9 s on 4 vCPUs (Intel Xeon).", "r²SCAN single point, 10 runs: from 4 s (5 atoms, 320 k-points, light settings) to 39 s (5 atoms, 320 k-points, spin-polarised, light settings) on 4 vCPUs (AMD EPYC), summing to 3.0 min.", "r²SCAN single point, 3 runs (10 atoms, spin-polarised): from 11 s (324 k-points) to 25 s (180 k-points, light settings) on 16 vCPUs (AMD EPYC), summing to 50 s.", "r²SCAN relaxation (5 atoms, 320 k-points, spin-polarised, 4 steps): 13 s on 16 vCPUs (AMD EPYC).", "r²SCAN single point with band energies (10 atoms, 324 k-points, bands at 122 k-points, spin-polarised): 22 s on 16 vCPUs (AMD EPYC).", "Together these used 35 vCPU-minutes."]}}